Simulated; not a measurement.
{"formula": "Co5InAl4", "space_group": "P4/mmm", "property": "magnetocrystalline anisotropy and orbital moments", "method": {"name": "r²SCAN with spin–orbit coupling, in the projected form, by second variation, summed by tetrahedra", "program": "dft", "known_error": "On 20 ferromagnetic metals in our tests, given their measured structures and orders, it had the measured easy direction for 16 and the anisotropy constant within a factor of two for 10, but another order can reverse its sign. r²SCAN has no unique form for spins that can tilt. On 60 random magnets with small cells, in the DFT code but with smearing, older PAW data and coarser k-meshes, the spin–orbit part in its multicollinear form, which we trust less, differed from the projected form's by a median of 21%, and had the other sign for 6. In the projected form, second variation came within 10% of self-consistent runs for 56 of the 58 of those that had both."}, "notes": ["The anisotropy is for 0 K, and includes the dipolar energy. We haven't tested the orbital moments against measurements.", "The remaining notes are on the crystal's structure and ground state.", "r²SCAN puts the magnetic metals Cr, Fe and Co too low in energy beside many of their compounds, so one that has been made can seem unstable, most of all where that element is among its competing phases.", "r²SCAN can give a metal moments that are too large, or that the real one lacks, and can choose the wrong order."], "caution": "The crystal's structure or ground state is in some doubt; see the notes after the results.", "structure": {"cell": {"a": 2.877, "c": 14.66}, "sites": [["Co", "1a", 0, 0, 0], ["Co", "2g", 0, 0, 0.19], ["Co", "2g", 0, 0, 0.38], ["In", "1d", 0.5, 0.5, 0.5], ["Al", "2h", 0.5, 0.5, 0.0955], ["Al", "2h", 0.5, 0.5, 0.2869]], "relaxed_in": "r²SCAN", "starting_structure": "a calculated one from the Alexandria database"}, "values": {"anisotropy_constant_MJ_per_m3": 0.2, "anisotropy_energy_meV_per_magnetic_atom": 0.031, "easy_axis": "a", "direction_is_clear_of_the_k_point_error": true, "orbital_moments_μB": {"spins along a": {"Co1": 0.024, "Co2": 0.024, "Co3": 0.05}, "spins along b": {"Co1": 0.028, "Co2": 0.028, "Co3": 0.045}}}, "ground_state": {"method": "r²SCAN", "program": "dft", "energy_above_hull_meV_per_atom": 65, "magnetic_order": "antiferromagnetic"}, "notes_on_the_results": {"notes": ["In the calculated order, spins are opposed in all of the Co1–Co2 pairs at 2.79 Å and in all of the Co2–Co3 pairs at 2.79 Å. An element's sites are numbered as they come in the structure. The real crystal's pattern can be another.", "Spin–orbit coupling is added to the collinear state by second variation. In r²SCAN the spin moments within atomic spheres are Co1 ±0.69, Co2 ±0.65, Co3 ±0.94 μB.", "The easiest direction is a. Spins along b cost 0.0307 meV per magnetic atom more, and along c, the hardest, 0.0308. The barrier between the first two is K = 0.202 MJ/m³, to within about 0.006 from the k-points and how they are summed. The order has less symmetry than the crystal, and this is for the domain whose spins are reversed by the shortest step along b and kept by that along a.", "In meV per magnetic atom, the energy along b less that along a is made of +0.0261 from spin–orbit coupling in second variation with smearing, −0.0002 from removing the smearing and +0.0047 from the dipolar fields between the atoms (without a sample's shape). Half the change in each element's spin–orbit energy is Co +0.0304, In −0.0053, Al +0.0004. That splits what two elements cause together equally between them, and would add up to the first part if second order were exact.", "Orbital moments are means over a site's atoms, projected on orthogonalised (Löwdin) atomic orbitals, in second variation, and positive where parallel to the atom's spin.", "The dipolar part is summed over the spin density of the run without spin–orbit coupling. It leaves out each atom's field on itself, taking an atom to be all the points that lie nearest to it. With touching spheres as the atoms, it would be +0.0038 meV per magnetic atom, in place of +0.0047.", "In its projected form, r²SCAN sees the spin density only along the direction that is being tested, so a tilt of the spins away from that direction has no exchange field.", "The finest k-mesh has 1,600 points. The directions' energies are summed on it by tetrahedra, which have no smearing but converge more slowly with the k-mesh. The density, the spin and orbital moments and the elements' shares have a Gaussian smearing of 0.1 eV. The PAW data and the cutoff, of 561 eV, are the defaults of the DFT code.", "The remaining notes are on the crystal's structure and ground state.", "In its magnetic order, a distortion strains the crystal by up to 1.2%, which is averaged out in the structure that is given."]}, "run_times": {"this_property": ["r²SCAN single point (20 atoms, 200 k-points, spin-polarised): 28 s on 8 vCPUs (Intel Xeon).", "NumPy and SciPy, dipolar sum over the spin density: 7 s on 8 vCPUs (Intel Xeon).", "r²SCAN single point with force-theorem magnetic anisotropy, continued from the converged state (20 atoms, 200 k-points, 1,600-point k-mesh for the non-self-consistent bands, spin-polarised): 6.6 min on 8 vCPUs (Intel Xeon).", "Together these used 58 vCPU-minutes."]}}